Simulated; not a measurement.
{"material": "amorphous SiO₂/largely crystalline HfO₂ with an oxide layer of 75% Y and 25% Ti", "family": "dipole layers between amorphous silica and largely crystalline hafnia", "design": {"dopant": "Ti", "codopant": "Y", "share": 75}, "added_cations_1e14_per_cm2": {"Ti": 1.81, "Y": 5.44}, "method": "Learned potentials made this structure. NEP89 quenched the two films, and PET-MAD relaxed them, and then, with every mass set to 25 u, melted the middle of the stack at 5000 K, held it at 3200 K for 4.5 ps, cooled it to 1400 K in 9 ps and then to 100 K, and relaxed it. r²SCAN at 500 eV (PAW, Γ point, dipole correction) then relaxed it for up to 12 steps, towards 0.12 eV/Å. Atoms tagged 0 stayed where the potentials put them, and those tagged 2 moved as one body. The undoped stacks' and crystalline oxides' values were calculated beforehand in the DFT code, with the same PAW files. A threshold shift is the vacuum step of a blank, which is the same stack with a layer of HfO₂, less this stack's.", "check_against_measurements": "This method missed its check: for six elements, differences between mean shifts were 0.32 V off, where 0.25 was allowed and predicting no change gives 0.44. That supports a large change's direction, and not its size. The other quantities are unchecked. Measured with Ti alone, in other stacks: about +0.25 V for 1 nm of its oxide (Maeng et al., Applied Physics Letters 96, 082905, 2010). Measured with Y alone, in other stacks: −0.14 V for 0.1 nm of its oxide, and −0.22 V for 0.7 nm (Zheng et al., IEEE Transactions on Electron Devices, 2022).", "limits": "There is no silicon channel, gate metal or fixed charge, and the layer was put at the interface by hand. The potentials have no explicit long-range electrostatics. PET-MAD's energies favour large dipoles more than r²SCAN's do, so it probably exaggerates differences between layers. The slab's free faces can set its gap. The melt's height is fixed by an assumed volume for each oxide, which the added thickness mostly repeats.", "note": "This is one small glass. Its step scatters from glass to glass by 0.6 to 1.2 V, depending on the layer, so only the mean of many is a prediction. A state's shares are as the DFT code divides it among the atoms, and another division would give other shares.", "zero_of_the_shifts": "The blank only adds HfO₂ to HfO₂, which should shift nothing, yet its vacuum step lies 0.26 ± 0.05 V from that of the stack with no layer, for an unknown cause. So the zero of these shifts is unsure by about that much, and those from the blank were mostly more negative than the measured ones. This layer's mean shift is negative from the blank and positive from the stack with no layer, so the calculation doesn't show which way it moves a threshold.", "threshold_shift_of_all_cells_V": {"mean": -0.217, "standard_error": 0.07, "cells": 128, "mean_from_the_stack_with_no_layer": 0.047}, "r2SCAN": {"vacuum_step_hafnia_less_silica_eV": -1.72, "slab_gap_eV": 4.311, "highest_filled_state_shares": {"O": 0.96, "Si": 0.02, "Hf": 0.0, "Y": 0.01, "Ti": 0.01}, "lowest_empty_state_shares": {"O": 0.4, "Si": 0.0, "Hf": 0.59, "Y": 0.0, "Ti": 0.01}, "threshold_shift_V": 0.986, "largest_force_left_eV_per_angstrom": 0.062, "dopants": {"Ti": {"effective_coordination_number": 3.85, "oxygen_bond_angstrom": 1.83, "share_of_its_oxygens_on_Si": 0.12, "share_of_its_oxygens_on_Hf": 0.5}, "Y": {"effective_coordination_number": 5.27, "oxygen_bond_angstrom": 2.262, "share_of_its_oxygens_on_Si": 0.5, "share_of_its_oxygens_on_Hf": 0.46}}, "Si_O_Si_bridges": 40, "oxygens_on_one_Si": 17, "O_O_bonds": 0}, "structure_from_the_learned_potentials": {"cell_angstrom": [10.5, 10.5, 29.0], "elements": "O O Si O O O O O O O Si O O O Si Si O O Si Si O O Si Si O O Si O Si Si O Si Si Si Si Si O Si Si O Si O Si O O O O O Si O O O O O O Si O O O O O O O Si O O Si O O O O O O Hf Hf Hf O O O Hf O O O O O Hf O O O Hf Hf Hf O O O Hf O O O O O Hf O O O O O O O Hf O O O O Hf O Hf O O Hf Hf O O O Hf O O O O O Hf O Hf Hf Hf Hf O Hf O O O Hf O Hf Y Y Y O O O O O O O O O Ti Y Y Y Ti O O O O", "tags": "101000101101001011110110100000111000111111111010111100001000001000010111221122212111221111121222212112122121221211111212211122222221111211122221111111111111111111111", "positions_angstrom": [[8.476, 8.864, 9.984], [10.096, 2.97, 6.046], [1.31, 9.696, 11.236], [10.276, 7.886, 8.169], [8.275, 9.634, 7.526], [0.673, 5.413, 7.288], [8.524, 5.51, 10.2], [6.567, 9.819, 5.381], [1.15, 6.432, 9.745], [8.4, 0.795, 11.164], [7.968, 6.648, 6.395], [2.731, 5.181, 18.504], [10.433, 0.871, 7.59], [6.603, 4.826, 8.387], [2.874, 3.919, 14.353], [10.237, 1.318, 6.036], [3.825, 2.611, 13.945], [8.093, 2.469, 13.22], [6.149, 8.714, 13.083], [2.151, 5.478, 10.543], [8.426, 7.992, 5.539], [1.229, 3.768, 14.03], [3.256, 3.695, 19.107], [3.906, 7.888, 7.945], [3.624, 6.159, 10.925], [9.047, 0.356, 5.411], [1.273, 0.52, 8.422], [5.052, 3.951, 6.565], [8.095, 9.594, 5.913], [8.754, 8.41, 8.478], [3.601, 2.694, 11.134], [3.815, 7.805, 10.987], [3.089, 2.771, 9.619], [2.573, 0.771, 5.882], [4.541, 2.48, 7.016], [5.128, 10.182, 6.046], [2.096, 0.358, 11.978], [7.558, 2.095, 11.69], [8.697, 9.712, 11.35], [8.734, 6.963, 12.519], [8.361, 5.544, 11.849], [2.361, 8.401, 11.425], [0.406, 4.932, 13.154], [2.527, 4.296, 9.515], [1.457, 5.156, 11.942], [2.347, 10.496, 7.317], [5.103, 8.084, 11.953], [4.578, 6.407, 7.796], [8.071, 4.253, 9.261], [9.516, 4.513, 12.457], [6.696, 7.833, 14.368], [7.698, 3.095, 10.347], [7.896, 7.128, 7.964], [5.435, 1.147, 6.728], [3.135, 2.264, 6.22], [9.962, 4.317, 7.008], [7.529, 9.284, 12.411], [4.354, 2.448, 8.623], [2.32, 7.533, 7.706], [6.473, 6.124, 6.038], [8.878, 5.3, 6.285], [1.109, 0.936, 5.201], [4.141, 8.371, 9.49], [0.96, 6.769, 8.182], [9.624, 3.639, 8.455], [4.681, 8.892, 6.931], [5.628, 5.337, 7.188], [1.86, 1.84, 9.152], [3.78, 10.468, 5.122], [5.957, 2.002, 11.931], [6.596, 1.416, 15.521], [1.081, 9.945, 9.617], [5.793, 5.657, 21.867], [7.048, 2.155, 23.449], [8.689, 3.783, 18.473], [6.044, 2.181, 19.778], [8.516, 5.659, 22.054], [5.794, 2.156, 21.867], [5.756, 0.406, 23.824], [9.203, 7.482, 14.414], [5.754, 7.412, 23.823], [1.902, 0.368, 20.033], [1.927, 7.474, 19.302], [8.415, 7.112, 16.26], [0.501, 3.908, 23.815], [9.632, 7.408, 22.342], [2.194, 2.442, 18.315], [10.02, 7.311, 20.158], [10.403, 8.91, 14.943], [3.261, 0.458, 18.417], [8.511, 0.394, 18.404], [7.05, 9.154, 23.449], [7.13, 0.403, 20.044], [3.268, 2.158, 22.063], [5.797, 9.153, 21.865], [9.631, 3.908, 22.341], [0.502, 0.407, 23.816], [9.914, 3.879, 20.187], [8.518, 9.157, 22.055], [4.541, 4.011, 20.232], [7.257, 7.506, 19.582], [4.38, 7.41, 22.353], [9.697, 9.021, 18.214], [8.198, 7.406, 23.872], [2.943, 3.908, 23.875], [4.731, 7.264, 20.126], [5.755, 3.91, 23.824], [7.196, 3.894, 20.018], [8.196, 3.908, 23.867], [1.793, 9.156, 23.449], [1.997, 3.782, 20.274], [0.501, 7.408, 23.816], [4.103, 0.566, 16.576], [1.581, 9.86, 17.763], [6.208, 5.678, 19.742], [7.407, 2.164, 18.208], [0.769, 2.092, 19.836], [0.544, 5.652, 21.859], [10.207, 5.505, 18.201], [1.794, 5.655, 23.447], [7.05, 5.658, 23.448], [4.261, 9.154, 18.518], [4.616, 0.563, 20.103], [9.848, 0.377, 20.109], [9.631, 0.408, 22.343], [3.266, 9.16, 22.063], [2.942, 0.408, 23.878], [3.267, 5.659, 22.061], [0.541, 2.156, 21.861], [8.197, 0.406, 23.87], [4.382, 0.408, 22.354], [6.926, 9.622, 17.867], [8.878, 7.134, 18.315], [0.72, 9.175, 19.62], [5.963, 9.24, 19.684], [4.383, 3.91, 22.352], [10.063, 2.196, 18.225], [3.77, 7.121, 18.271], [0.108, 6.082, 14.253], [0.543, 9.153, 21.861], [8.514, 2.157, 22.055], [1.795, 2.157, 23.447], [2.94, 7.408, 23.876], [0.981, 5.633, 19.764], [5.631, 9.656, 16.017], [0.738, 2.941, 16.341], [4.793, 2.581, 16.125], [5.167, 5.665, 18.051], [5.255, 9.91, 13.742], [6.866, 5.108, 12.247], [4.521, 2.65, 18.355], [6.365, 4.061, 15.298], [10.263, 9.459, 11.799], [9.162, 0.407, 16.493], [4.682, 7.619, 16.485], [7.61, 5.475, 18.079], [7.694, 2.754, 15.015], [4.039, 0.967, 12.562], [6.318, 6.152, 16.106], [4.983, 4.196, 12.206], [0.269, 10.14, 16.246], [1.14, 1.037, 15.608], [2.849, 3.802, 15.967], [8.996, 3.452, 16.18], [3.676, 5.119, 13.688]]}, "structure_after_r2SCAN": {"cell_angstrom": [10.5, 10.5, 29.0], "elements": "O O Si O O O O O O O Si O O O Si Si O O Si Si O O Si Si O O Si O Si Si O Si Si Si Si Si O Si Si O Si O Si O O O O O Si O O O O O O Si O O O O O O O Si O O Si O O O O O O Hf Hf Hf O O O Hf O O O O O Hf O O O Hf Hf Hf O O O Hf O O O O O Hf O O O O O O O Hf O O O O Hf O Hf O O Hf Hf O O O Hf O O O O O Hf O Hf Hf Hf Hf O Hf O O O Hf O Hf Y Y Y O O O O O O O O O Ti Y Y Y Ti O O O O", "tags": "101000101101001011110110100000111000111111111010111100001000001000010111221122212111221111121222212112122121221211111212211122222221111211122221111111111111111111111", "positions_angstrom": [[8.461, 8.784, 9.989], [10.096, 2.97, 6.046], [1.335, 9.681, 11.197], [10.276, 7.886, 8.169], [8.275, 9.634, 7.526], [0.673, 5.413, 7.288], [8.542, 5.474, 10.104], [6.567, 9.819, 5.381], [1.148, 6.439, 9.745], [8.429, 0.724, 10.978], [7.968, 6.648, 6.395], [2.687, 4.977, 18.198], [10.433, 0.871, 7.59], [6.603, 4.826, 8.387], [2.929, 3.872, 14.219], [10.237, 1.318, 6.036], [3.874, 2.569, 13.78], [8.183, 2.37, 13.002], [6.188, 8.663, 12.933], [2.188, 5.474, 10.473], [8.426, 7.992, 5.539], [1.289, 3.712, 13.888], [3.212, 3.486, 18.791], [3.906, 7.888, 7.945], [3.652, 6.161, 10.824], [9.047, 0.356, 5.411], [1.273, 0.52, 8.422], [5.052, 3.951, 6.565], [8.095, 9.594, 5.913], [8.754, 8.41, 8.478], [3.604, 2.716, 11.095], [3.849, 7.789, 10.924], [3.078, 2.781, 9.587], [2.573, 0.771, 5.882], [4.541, 2.48, 7.016], [5.128, 10.182, 6.046], [2.071, 0.39, 11.903], [7.578, 2.004, 11.514], [8.745, 9.672, 11.298], [8.795, 6.918, 12.349], [8.416, 5.484, 11.735], [2.433, 8.424, 11.426], [0.451, 4.877, 13.035], [2.531, 4.302, 9.428], [1.544, 5.142, 11.886], [2.347, 10.496, 7.317], [5.212, 8.002, 11.788], [4.578, 6.407, 7.796], [8.068, 4.226, 9.185], [9.582, 4.453, 12.309], [6.664, 7.746, 14.202], [7.666, 3.044, 10.223], [7.896, 7.128, 7.964], [5.435, 1.147, 6.728], [3.135, 2.264, 6.22], [9.962, 4.317, 7.008], [7.612, 9.277, 12.408], [4.354, 2.448, 8.623], [2.32, 7.533, 7.706], [6.473, 6.124, 6.038], [8.878, 5.3, 6.285], [1.109, 0.936, 5.201], [4.142, 8.424, 9.457], [0.96, 6.769, 8.182], [9.624, 3.639, 8.455], [4.681, 8.892, 6.931], [5.628, 5.337, 7.188], [1.849, 1.84, 9.154], [3.78, 10.468, 5.122], [5.99, 1.894, 11.81], [6.61, 1.249, 15.246], [1.097, 9.913, 9.585], [5.766, 5.436, 21.504], [7.021, 1.934, 23.086], [8.646, 3.57, 18.123], [6.035, 1.943, 19.442], [8.489, 5.439, 21.691], [5.767, 1.935, 21.504], [5.729, 0.186, 23.461], [9.25, 7.432, 14.217], [5.727, 7.191, 23.46], [1.882, 0.152, 19.692], [1.883, 7.278, 18.918], [8.408, 6.955, 15.983], [0.474, 3.687, 23.452], [9.605, 7.187, 21.979], [2.14, 2.254, 17.983], [10.005, 7.08, 19.812], [10.556, 8.786, 14.64], [3.239, 0.267, 18.089], [8.49, 0.173, 18.039], [7.023, 8.933, 23.086], [7.111, 0.175, 19.694], [3.241, 1.938, 21.7], [5.769, 8.932, 21.502], [9.604, 3.687, 21.978], [0.475, 0.186, 23.453], [9.891, 3.668, 19.832], [8.491, 8.936, 21.692], [4.512, 3.846, 19.877], [7.217, 7.291, 19.251], [4.353, 7.19, 21.99], [9.647, 8.815, 17.913], [8.171, 7.185, 23.509], [2.916, 3.687, 23.512], [4.686, 7.062, 19.75], [5.728, 3.689, 23.461], [7.152, 3.671, 19.665], [8.168, 3.687, 23.504], [1.766, 8.936, 23.086], [1.975, 3.556, 19.965], [0.474, 7.187, 23.453], [4.042, 0.43, 16.245], [1.543, 9.696, 17.42], [6.155, 5.453, 19.38], [7.354, 1.946, 17.852], [0.732, 1.872, 19.487], [0.517, 5.431, 21.496], [10.185, 5.278, 17.848], [1.767, 5.435, 23.084], [7.022, 5.437, 23.085], [4.266, 8.958, 18.091], [4.598, 0.311, 19.759], [9.822, 0.173, 19.76], [9.604, 0.188, 21.98], [3.239, 8.939, 21.7], [2.915, 0.188, 23.515], [3.24, 5.438, 21.698], [0.514, 1.935, 21.498], [8.17, 0.186, 23.507], [4.355, 0.188, 21.991], [6.904, 9.395, 17.523], [8.843, 6.92, 17.997], [0.687, 8.965, 19.269], [5.932, 9.014, 19.324], [4.355, 3.689, 21.989], [10.018, 1.972, 17.889], [3.717, 6.893, 17.899], [0.122, 6.0, 14.146], [0.516, 8.932, 21.498], [8.487, 1.936, 21.692], [1.768, 1.936, 23.084], [2.913, 7.187, 23.513], [0.945, 5.415, 19.413], [5.492, 9.41, 15.789], [0.751, 2.854, 16.093], [4.843, 2.417, 15.888], [5.124, 5.439, 17.676], [5.229, 9.823, 13.552], [6.944, 5.047, 12.196], [4.453, 2.384, 18.093], [6.363, 3.88, 14.976], [10.297, 9.419, 11.758], [9.155, 0.206, 16.142], [4.59, 7.37, 16.118], [7.574, 5.272, 17.751], [7.706, 2.578, 14.766], [4.043, 0.905, 12.422], [6.29, 5.975, 15.747], [5.086, 4.087, 12.17], [0.32, 10.057, 15.905], [1.141, 0.985, 15.278], [2.9, 3.682, 15.816], [8.983, 3.312, 15.938], [3.769, 5.077, 13.611]]}, "run_times": ["melt and quench of 2 cells with the learned potential PET-MAD, 64 runs (165 atoms): 2,120 to 9,281 s each on 4 vCPUs (AMD EPYC, Intel Xeon).", "r²SCAN relaxation, 128 runs (165 atoms): 113 to 1,138 s each on 16 vCPUs (AMD EPYC, Intel Xeon).", "HSE06 single point, 4 runs (165 atoms): 720 to 931 s each on 16 vCPUs (Intel Xeon)."]}